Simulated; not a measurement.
{"material": "amorphous Si₇₇H₂₃ at 2.068 g/cm³", "family": "covalent amorphous films", "design": {"base": "Si", "second": "H", "second_percent": 23, "third": null, "third_percent": 0, "fourth": null, "fourth_percent": 0, "packing": 93}, "nominal_atomic_percent": {"H": 23.0, "Si": 77.0}, "method": "One cell of this glass, which learned potentials quenched from the melt and DFT then relaxed. One cell's values scatter about the glass's. Springs hindered gas molecules from forming while it was hot, and where there is Si they also hinder any O from bonding to C or H. The density is an input. So fast a quench leaves far more dangling bonds than a real film has, and the composition may really crystallise or unmix. VASP then calculated the cells in r²SCAN+rVV10 at one k-point, without spin. A cell counts as relaxed if no force is over 0.15 eV/Å. A learned potential proposes how the ions follow a strain or a field, and directions in which it slides are pinned. That can leave one cell's modulus a fifth too high. The moduli are Voigt's averages, an upper bound. Neighbours are counted within 0.4 Å of the sum of their covalent radii but not across four-membered rings, and their means are over the atoms other than hydrogen. The mean bond length averages each kind of bond's median, and leaves out bonds to hydrogen. The formation energy is from the elements' crystals and molecules, whose runs had their own cutoff and k-meshes, with no correction. The electrons' responses are plain r²SCAN's. The spectrum is of independent electrons on a finer mesh, with the empty bands raised by HSE06's shift. The index is at 633 nm, from ε∞ in a finite field, with that spectrum's dispersion. A defect's absorption can pull a cell's index below √ε∞.", "check_against_measurements": {"summary": "Against measurements on deposited films, at their measured densities, this method's mean error, and its root-mean-square error in a change, were: Young's modulus 15% high and 31% (9 cases, and 4 with no value); index 31% high and 76% (10 cases, and 7 with no value); dielectric constant κ 4% low and 23% (13 cases, and 1 with no value). Over amorphous materials of all sorts, they were 1% high and 2% for 50 bond lengths, and 1% high and 13% for 53 coordination numbers. The index did no better than predicting no change. No formation energy or thermal conductivity was compared.", "properties": {"Young's modulus": {"bar": "missed, with an error in a change of 31%, against a bar of 22% and 143% for predicting no change", "least_change_taken_as_resolved": "37%"}, "dielectric constant κ": {"bar": "missed, with an error in a change of 23%, against a bar of 15% and 40% for predicting no change", "least_change_taken_as_resolved": "27%"}, "mean bond length": {"bar": "missed, with an error in a change of 2.7% among films, against a bar of 2% and 22% for predicting no change", "least_change_taken_as_resolved": "4%"}, "mean coordination number": {"bar": "missed, with an error in a change of 13% (15% among films), against a bar of 10% and 69% for predicting no change", "least_change_taken_as_resolved": "17%"}}, "failed": {"refractive index": "an error in a change of 76%, against a bar of 3.5% and 18% for predicting no change"}}, "atoms_in_the_cell": {"H": 28, "Si": 93}, "density_g_per_cm3": 2.068, "youngs_modulus_gpa": 77.526, "mean_coordination": 4.0, "mean_bond_length_angstrom": 2.342, "formation_energy_ev_per_atom": 0.212, "pressure_gpa": 1.597, "refractive_index": 3.648, "bulk_modulus_gpa": 54.349, "shear_modulus_gpa": 30.709, "electronic_dielectric_constant": 10.722, "hse06_gap_between_levels_at_gamma_ev": 0.839, "failures": [], "structure_from_the_learned_potential": {"cubic_cell_side_angstrom": 12.846, "positions_angstrom": {"H": [[0.835, 0.532, 11.614], [11.753, 1.956, 9.471], [1.793, 1.917, 6.687], [1.949, 10.314, 0.153], [11.528, 11.643, 9.096], [1.732, 2.613, 10.999], [8.02, 2.009, 0.223], [1.184, 4.229, 2.296], [11.793, 3.052, 1.416], [12.176, 5.805, 3.914], [2.765, 12.269, 1.086], [3.128, 1.247, 2.129], [3.092, 0.452, 6.222], [7.937, 11.004, 1.8], [4.026, 2.168, 11.234], [2.604, 4.399, 0.194], [10.499, 0.381, 12.692], [1.06, 1.107, 9.262], [12.019, 3.431, 11.75], [10.208, 12.701, 3.257], [3.952, 12.211, 11.56], [12.512, 11.904, 2.872], [5.583, 0.828, 12.511], [10.032, 10.979, 9.555], [11.465, 12.171, 4.603], [12.713, 11.433, 0.003], [2.672, 2.629, 4.584], [12.593, 2.299, 3.643]], "Si": [[10.769, 4.064, 11.221], [10.639, 3.859, 1.905], [10.176, 7.283, 6.016], [4.843, 7.307, 8.478], [5.309, 5.99, 12.304], [5.012, 12.566, 8.615], [9.258, 6.804, 3.831], [3.537, 3.855, 4.45], [0.555, 11.967, 6.962], [10.077, 10.208, 12.198], [8.869, 0.503, 3.245], [11.18, 5.968, 9.973], [0.194, 7.146, 10.565], [0.808, 4.719, 5.414], [7.088, 5.948, 3.265], [9.756, 8.889, 1.298], [1.27, 0.051, 10.276], [9.493, 2.035, 7.375], [4.005, 9.899, 2.727], [9.492, 12.569, 6.828], [7.989, 4.756, 9.785], [11.746, 7.779, 1.562], [6.823, 9.446, 10.866], [9.251, 9.134, 3.533], [6.968, 9.282, 3.946], [5.393, 2.57, 3.745], [12.371, 10.363, 11.854], [9.454, 2.802, 9.718], [11.172, 5.895, 2.815], [4.178, 1.091, 7.003], [12.385, 2.78, 5.039], [5.771, 10.75, 7.427], [9.099, 6.88, 9.663], [3.389, 12.052, 10.196], [2.795, 6.333, 8.109], [10.133, 3.198, 5.432], [2.327, 10.903, 1.456], [9.401, 4.744, 0.15], [3.703, 8.127, 4.243], [2.611, 9.178, 6.004], [6.097, 1.556, 5.712], [4.916, 2.808, 10.217], [0.249, 8.22, 12.591], [9.649, 5.014, 6.74], [0.018, 8.732, 3.364], [5.581, 10.447, 12.691], [9.155, 2.792, 3.363], [8.49, 7.983, 7.676], [7.113, 3.688, 2.693], [0.79, 8.964, 9.214], [12.569, 2.768, 8.522], [8.637, 7.031, 0.377], [9.267, 12.451, 12.348], [1.201, 7.845, 7.239], [2.9, 9.799, 9.896], [6.475, 6.959, 1.243], [4.136, 11.767, 4.13], [6.347, 4.204, 11.355], [7.888, 12.432, 1.372], [3.012, 5.654, 12.333], [12.413, 6.363, 6.52], [1.844, 5.063, 3.341], [5.895, 7.297, 4.742], [8.944, 11.757, 8.917], [6.53, 6.821, 6.979], [0.386, 1.446, 6.717], [1.981, 11.28, 5.149], [7.521, 9.974, 8.663], [7.505, 3.406, 0.359], [11.095, 9.243, 4.979], [11.382, 11.448, 5.897], [6.147, 11.094, 5.152], [1.959, 5.611, 10.207], [2.896, 4.532, 6.647], [1.628, 3.349, 9.706], [7.206, 2.477, 7.471], [0.756, 10.924, 3.131], [2.02, 7.337, 2.874], [8.502, 0.691, 10.389], [8.802, 8.404, 11.369], [3.812, 9.013, 11.922], [5.995, 9.183, 1.769], [6.471, 1.305, 9.426], [4.429, 0.72, 2.622], [11.569, 4.831, 8.044], [5.668, 12.68, 0.771], [5.332, 7.667, 10.737], [0.019, 11.137, 9.466], [3.486, 2.959, 8.292], [4.024, 9.364, 7.866], [7.734, 12.76, 5.221], [7.44, 4.766, 7.544], [2.389, 7.664, 0.493]]}}, "structure_relaxed_by_dft": {"cubic_cell_side_angstrom": 12.846, "positions_angstrom": {"H": [[1.054, 0.644, 11.707], [11.797, 1.942, 9.495], [1.788, 2.01, 6.675], [1.968, 10.382, 0.049], [11.591, 11.81, 9.436], [1.731, 2.689, 10.996], [8.106, 1.991, 0.261], [1.166, 4.246, 2.246], [11.814, 3.064, 1.437], [12.095, 5.871, 3.988], [2.847, 12.253, 1.089], [3.089, 1.271, 2.11], [3.089, 0.468, 6.173], [7.914, 11.007, 1.809], [4.011, 2.133, 11.178], [2.527, 4.392, 0.123], [10.497, 0.352, 12.66], [1.097, 1.056, 9.298], [12.057, 3.452, 11.783], [10.194, 12.646, 3.242], [4.066, 12.149, 11.537], [12.503, 11.889, 2.771], [5.637, 0.851, 12.46], [10.11, 10.946, 9.43], [11.517, 12.101, 4.561], [12.603, 11.346, 0.37], [2.642, 2.653, 4.598], [12.609, 2.292, 3.612]], "Si": [[10.793, 4.056, 11.253], [10.644, 3.845, 1.923], [10.132, 7.364, 6.048], [4.826, 7.283, 8.477], [5.292, 5.944, 12.294], [5.028, 12.548, 8.576], [9.204, 6.806, 3.845], [3.524, 3.874, 4.42], [0.694, 11.965, 6.988], [10.01, 10.193, 12.244], [8.868, 0.485, 3.233], [11.186, 5.959, 9.975], [0.187, 7.179, 10.543], [0.782, 4.747, 5.386], [7.045, 5.934, 3.267], [9.699, 8.897, 1.326], [1.35, 0.061, 10.363], [9.504, 2.032, 7.364], [4.013, 9.866, 2.696], [9.525, 12.56, 6.78], [7.972, 4.73, 9.78], [11.684, 7.742, 1.574], [6.821, 9.415, 10.849], [9.242, 9.134, 3.554], [6.952, 9.257, 3.952], [5.373, 2.576, 3.725], [12.308, 10.341, 12.148], [9.482, 2.801, 9.723], [11.12, 5.887, 2.855], [4.156, 1.083, 6.99], [12.409, 2.776, 5.011], [5.771, 10.718, 7.39], [9.078, 6.844, 9.696], [3.446, 12.022, 10.19], [2.751, 6.391, 8.053], [10.152, 3.194, 5.395], [2.36, 10.882, 1.393], [9.403, 4.752, 0.17], [3.692, 8.129, 4.258], [2.587, 9.236, 5.972], [6.076, 1.549, 5.689], [4.909, 2.798, 10.183], [0.219, 8.152, 12.628], [9.709, 4.997, 6.708], [0.022, 8.727, 3.324], [5.569, 10.434, 12.671], [9.14, 2.771, 3.35], [8.468, 7.961, 7.721], [7.098, 3.678, 2.677], [0.726, 9.081, 9.246], [12.582, 2.737, 8.503], [8.606, 7.018, 0.409], [9.237, 12.447, 12.336], [1.143, 7.963, 7.241], [2.895, 9.798, 9.873], [6.431, 6.932, 1.232], [4.12, 11.77, 4.065], [6.348, 4.16, 11.354], [7.863, 12.436, 1.367], [2.986, 5.643, 12.29], [12.411, 6.391, 6.543], [1.823, 5.065, 3.306], [5.87, 7.284, 4.752], [8.988, 11.737, 8.876], [6.512, 6.803, 6.974], [0.411, 1.429, 6.685], [1.968, 11.325, 5.058], [7.525, 9.98, 8.652], [7.532, 3.373, 0.355], [11.134, 9.278, 4.973], [11.481, 11.48, 5.916], [6.123, 11.092, 5.12], [1.942, 5.644, 10.152], [2.872, 4.564, 6.615], [1.63, 3.365, 9.676], [7.216, 2.474, 7.429], [0.757, 10.923, 3.042], [2.022, 7.343, 2.87], [8.509, 0.678, 10.354], [8.803, 8.381, 11.383], [3.804, 8.975, 11.889], [6.018, 9.173, 1.754], [6.475, 1.295, 9.386], [4.404, 0.737, 2.576], [11.602, 4.816, 8.043], [5.655, 12.701, 0.727], [5.338, 7.635, 10.728], [12.79, 11.138, 9.98], [3.476, 2.978, 8.255], [4.015, 9.348, 7.845], [7.723, 12.747, 5.207], [7.465, 4.771, 7.518], [2.388, 7.65, 0.488]]}}, "run_times": ["melt and quenches on learned NEPs in LAMMPS, and an anneal on PET-MAD-S 1.6, 6 runs (121 to 122 atoms): 4,184 to 5,518 s each on 4 vCPUs (AMD EPYC).", "r²SCAN+rVV10 relaxation in VASP, 6 runs (121 to 122 atoms): 327 to 1,004 s each on 16 vCPUs (AMD EPYC, Intel Xeon).", "r²SCAN response to a field in VASP, 2 runs (121 atoms): 948 to 1,074 s each on 16 vCPUs (AMD EPYC).", "r²SCAN+rVV10 force constants in VASP, with no result: 427 s on 16 vCPUs (AMD EPYC).", "r²SCAN+rVV10 elastic constants in VASP, 6 runs (121 to 122 atoms): 613 to 912 s each on 16 vCPUs (AMD EPYC, Intel Xeon).", "HSE06 levels in VASP, 4 runs (121 to 122 atoms): 68 to 95 s each on 16 vCPUs (AMD EPYC, Intel Xeon).", "r²SCAN optical spectrum in VASP, 4 runs (121 to 122 atoms): 328 to 491 s each on 16 vCPUs (AMD EPYC, Intel Xeon).", "r²SCAN response to a field in VASP, with no result, 2 runs: 67 to 86 s each on 16 vCPUs (AMD EPYC).", "r²SCAN+rVV10 force constants in VASP (121 atoms): 764 s on 16 vCPUs (AMD EPYC)."]}